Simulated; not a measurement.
{"step": "Si–H → bare Si + H on a nearby anion", "site": "a dangling bond on Si, backed by three Si", "place": "0.7 Å into the Si from interface 2, the lower (001) face of Si under HfO₂", "stack": "HfO₂ on Si(001)", "series": ["the step X–H → bare X + H on a nearby anion (X is the site's own atom), at the dangling bonds in a stack of HfO₂ on Si(001)"], "model": "The clean cell has 237 atoms and is 10.9 × 10.9 Å in the plane. It repeats 17 Å of Si and 14 Å of amorphous HfO₂, with no vacuum. The cell is a periodic stack of 17 Å of Si(001), at its own r²SCAN lattice in the plane, and 14 Å of amorphous HfO₂, of about 10.0 g/cm³. The channel's two faces have 24 Si–O and 4 Si–H bonds, and 2 Si–Si between their own atoms. The film has just enough oxygen to close every shell. The learned potentials NEP89 and PET-MAD melted the film and cooled it over about 160 ps, with restraints that kept the faces' chosen bonds, the layers and a small dipole, and kept it from crystallising. It was chosen from several such quenches for a clean gap and a weak field in the channel, in r²SCAN. r²SCAN made and undid 24 defects in it, to let it settle, and relaxed its atoms and its period. A real interface has many local structures, and this is only one model.", "method": "Plane-wave PAW DFT in our DFT code, with waves that fade out about a cutoff of 510 eV and end at 561, the one k-point (¼, ¼, ¼) and 0.01 eV of Gaussian smearing. A model of springs sketched routes for this step, with its possible partners and the sides from which they meet. A learned potential followed those, and proposed 3 routes. The meta-GGA r²SCAN took a single point at each one's top, and relaxed the ends of each, with all atoms free in a fixed lattice. It ran a climbing-image nudged elastic band of five inner images on 1 of them. The screened hybrid HSE06 then relaxed that route's ends and band again. The values in the double range-separated hybrid HISS are single points on HSE06's structures. The values in the GGA RPBE are single points on r²SCAN's structures. The periodic images of each stage's fitted dipole are removed by this study's own model of layered dielectrics. Every functional's start, top and end were solved with a search for lower electronic states. This is one step at one site of one model, and another mechanism can be lower. The energies have no vibrations, tunnelling or temperature.", "known_errors": "Against 10 measured activation energies of H₂'s reaction with dangling bonds and of the H's loss, with zero-point terms, HSE06 was 0.35 eV off on average (16% of their size). That missed our marks, but beat predicting no change between like cases. The others' mean misses were: HISS 0.36 eV (17%), r²SCAN 0.39 eV (18%). At the Si and Ge of a channel, its barriers counted from H₂ in the gas were on average 0.33 eV too low (21%), and its energies to free an H atom 0.48 eV too high (18%). Some of the measured barriers count from H₂ dissolved in the oxide, which could move that first error by 0.1 eV (6%) either way. Those are all in Si, SiGe, SiC or SiO₂, and no other material's, passivant's or step's energy was checked. In 162 cases drawn at random, a wider search from another seed found a top over 0.1 eV lower in r²SCAN for 11, by up to 1.05 eV (65% of its barrier). In 124 cases, VASP's r²SCAN barrier on the same structures differed by 0.01 eV on average (0.9%).", "notes": ["In HSE06 Si6 doesn't end bare, but bonded to Hf169 too."], "conventions": "The reaction energy is the end's less the start's. Each is this route's own local minimum, with the reactants or the products side by side, and their lowest form can lie well under it. Atoms keep their numbers in the clean stack, but for added ones and the site's own H, which follow those, and z runs across the layers. Each near atom is given in one periodic image, so a bond may cross the cell's edge. An IAO charge is an atom's charge in our DFT code's intrinsic atomic orbitals.", "bonds_in_HSE06": {"broken": ["Si6–H238"], "formed": ["Si6–Hf169", "O137–H238", "Hf179–O181"]}, "barrier_eV": {"HSE06": 1.25, "HISS": 1.46, "r²SCAN": 1.2, "RPBE": 1.09}, "reverse_barrier_eV": {"HSE06": 0.98, "HISS": 1.11, "r²SCAN": 0.84, "RPBE": 0.78}, "reaction_energy_eV": {"HSE06": 0.27, "HISS": 0.35, "r²SCAN": 0.35, "RPBE": 0.3}, "agreement_of_the_functionals": {"spread_of_the_barrier": "0.37 eV, or 30% of HSE06's barrier", "all_give_the_reaction_energy_one_sign": true}, "paths": {"HSE06": {"distance_along_it_angstrom": [0.0, 0.5, 1.04, 1.58, 2.16, 2.82, 3.49], "uncorrected_energy_eV": [0.0, 0.02, 0.13, 0.48, 1.25, 0.38, 0.3], "lengths_angstrom": {"Si6–Hf169": [3.74, 3.7, 3.66, 3.55, 3.41, 3.26, 3.17], "Si6–H238": [1.53, 1.53, 1.53, 1.55, 1.85, 2.47, 2.69], "O137–H238": [3.03, 2.98, 2.68, 2.18, 1.43, 0.98, 0.97], "Hf179–O181": [2.95, 2.71, 2.52, 2.45, 2.43, 2.41, 2.42]}}, "r²SCAN": {"distance_along_it_angstrom": [0.0, 0.68, 1.34, 1.99, 2.46, 2.93, 3.34], "uncorrected_energy_eV": [0.0, 0.06, 0.4, 1.2, 0.56, 0.41, 0.39], "lengths_angstrom": {"Si6–Hf169": [3.7, 3.65, 3.55, 3.39, 3.3, 3.21, 3.16], "Si6–H238": [1.53, 1.53, 1.54, 1.85, 2.33, 2.59, 2.67], "O137–H238": [3.01, 2.81, 2.24, 1.43, 1.0, 0.98, 0.98], "Hf179–O181": [2.93, 2.62, 2.49, 2.46, 2.43, 2.45, 2.44]}}}, "hydrogen's_vibrations_in_r²SCAN": {"moving_atoms_with_all_others_held": ["H238"], "harmonic_modes_per_cm": {"start": [596, 636, 1902], "top": ["1284i", 940, 1024], "end": [627, 872, 3375]}, "zero_point_energy_to_add_eV": {"barrier": {"H": -0.073, "D": -0.051}, "reverse_barrier": {"H": -0.18, "D": -0.128}, "reaction_energy": {"H": 0.108, "D": 0.076}}}, "rates": {"about": "Estimates as (kT/h) exp(−barrier/kT), with any zero-point term above, and with no entropy or tunnelling. They are for atoms that already lie as at that end, so the supply of a reactant isn't in them. A barrier under 0.15 eV has none, nor has a path with no top between its ends, or an end that is held or that lies over a dip. The isotope ratio is from the harmonic partition functions of the modes above. An error of 0.1 eV is a factor of 18 at 125 °C, and of 6 at 400 °C.", "forward at 125 °C": {"log10_per_second": {"HSE06": -2.0, "HISS": -4.6, "r²SCAN": -1.3, "RPBE": 0.0}, "spread_in_decades": 4.6, "rate_over_that_with_D_for_every_moving_H": 2.1}, "forward at 400 °C": {"log10_per_second": {"HSE06": 4.3, "HISS": 2.8, "r²SCAN": 4.7, "RPBE": 5.5}, "spread_in_decades": 2.7, "rate_over_that_with_D_for_every_moving_H": 1.7}, "reverse at 125 °C": {"log10_per_second": {"HSE06": 2.8, "HISS": 1.1, "r²SCAN": 4.6, "RPBE": 5.3}, "spread_in_decades": 4.2, "rate_over_that_with_D_for_every_moving_H": 5.0}, "reverse at 400 °C": {"log10_per_second": {"HSE06": 7.2, "HISS": 6.2, "r²SCAN": 8.2, "RPBE": 8.7}, "spread_in_decades": 2.5, "rate_over_that_with_D_for_every_moving_H": 2.7}}, "electrons_in_HSE06": {"gap of Si, eV": 1.13, "start": {"iao_charges": {"H238": -0.13, "Si6": 0.05, "O137": -0.82}}, "top": {"iao_charges": {"H238": 0.15, "Si6": -0.26, "O137": -0.82}}, "end": {"iao_charges": {"H238": 0.37, "Si6": -0.44, "O137": -0.8}, "localised orbitals over the valence edge of Si": [{"eV": -0.66, "spin": "both", "filling": 1.0, "largest_shares": {"Si6": 0.17, "Si7": 0.05, "Si13": 0.05, "Si21": 0.04}}]}}, "ends_in_HSE06": {"start": [{"atom": "H238", "bonds_angstrom": {"Si6": 1.531}}, {"atom": "Si6", "bonds_angstrom": {"H238": 1.531, "Si13": 2.331, "Si14": 2.356, "Si7": 2.409}, "bond_angles_degrees": [104.3, 105.5, 109.4, 109.4, 111.0, 116.8]}, {"atom": "O137", "bonds_angstrom": {"Hf147": 2.055, "Hf217": 2.147, "Hf174": 2.31}, "bond_angles_degrees": [100.4, 100.6, 154.2]}], "end": [{"atom": "H238", "bonds_angstrom": {"O137": 0.973}}, {"atom": "Si6", "bonds_angstrom": {"Si13": 2.362, "Si7": 2.428, "Si14": 2.429, "Hf169": 3.172}, "bond_angles_degrees": [92.6, 98.1, 100.7, 100.7, 103.8, 153.6]}, {"atom": "O137", "bonds_angstrom": {"H238": 0.973, "Hf147": 2.155, "Hf217": 2.32, "Hf174": 2.712}, "bond_angles_degrees": [93.1, 93.8, 99.1, 107.5, 113.6, 148.6]}]}, "near_atoms_in_HSE06_angstrom": {"start": {"H238": [-0.2, -0.86, 0.67], "O137": [0.37, 1.16, -1.51], "Si6": [-0.41, -0.52, 2.15], "Hf147": [-1.61, 1.72, -1.36], "O225": [-0.35, -1.46, -2.22], "Hf169": [-1.82, -2.0, -0.97], "O158": [-2.72, -0.22, -1.48], "O125": [-2.09, 1.68, 0.56], "Si7": [-2.02, 1.27, 2.12], "O121": [2.32, 1.95, 0.67], "Hf217": [0.34, 0.13, -3.39], "Si14": [1.45, 0.33, 3.32], "Hf174": [2.64, 1.47, -1.23], "O187": [2.32, 0.23, -2.89], "O151": [-1.52, 1.02, -3.35], "O152": [-0.52, -3.61, -1.07], "Si13": [-1.32, -2.36, 3.25], "O126": [0.01, 4.21, 0.25], "O204": [-1.35, 3.57, -2.13], "O196": [2.44, 2.84, -2.74], "Si24": [0.19, 1.77, 4.68], "Si21": [-2.64, -1.04, 4.68], "O181": [-3.08, 5.29, -1.0], "Hf179": [-5.12, 3.5, -2.14]}, "top, those over 0.1 Å from the start": {"H238": [0.0, 0.0, 0.0], "O137": [0.2, 0.8, -1.17], "Si6": [-0.39, -0.43, 1.75], "O225": [-0.34, -1.6, -2.21], "Hf169": [-1.76, -2.07, -0.9], "O158": [-2.67, -0.28, -1.39], "O125": [-2.36, 1.82, 0.54], "O121": [2.4, 2.03, 0.65], "Hf217": [0.42, 0.04, -3.24], "Si14": [1.36, 0.32, 3.21], "Hf174": [2.99, 1.55, -1.15], "O187": [2.37, 0.3, -2.74], "O151": [-1.41, 0.95, -3.3], "O152": [-0.52, -3.72, -1.0], "Si13": [-1.29, -2.28, 3.03], "O196": [2.47, 2.86, -2.65], "Si21": [-2.62, -1.05, 4.57], "O181": [-3.24, 5.06, -1.16], "Hf179": [-4.93, 3.58, -2.1]}, "end, those over 0.1 Å from the start": {"H238": [0.41, 0.39, -0.54], "O137": [0.34, 1.04, -1.26], "Si6": [-0.51, -0.65, 1.76], "O225": [-0.25, -1.49, -2.15], "Hf169": [-1.68, -2.0, -0.86], "O125": [-2.31, 1.75, 0.55], "Si7": [-2.08, 1.18, 2.07], "Hf217": [0.45, 0.08, -3.37], "Si14": [1.29, 0.21, 3.15], "Hf174": [3.0, 1.6, -1.18], "O187": [2.38, 0.33, -2.77], "O151": [-1.37, 1.0, -3.29], "Si13": [-1.36, -2.36, 3.15], "O126": [-0.07, 4.15, 0.22], "O196": [2.49, 2.9, -2.68], "Si24": [0.15, 1.69, 4.61], "O181": [-3.23, 5.11, -1.16], "Hf179": [-4.93, 3.65, -2.1]}}, "run_times": ["r²SCAN relaxation in our DFT code (237 atoms): 120 s on 16 vCPUs (AMD EPYC).", "r²SCAN single point with a search for lower states in our DFT code, 4 runs (237 atoms): 243 to 482 s each on 16 vCPUs (AMD EPYC, Intel Xeon).", "sketches of the reaction's routes from a model of springs: 5 s on 2 vCPUs (AMD EPYC).", "searches for saddles and their ends with a learned potential, and not DFT (237 atoms): 27 s on one shared H100.", "r²SCAN single point in our DFT code, 3 runs (237 atoms): 91 to 171 s each on 16 vCPUs (Intel Xeon, Intel Xeon 6975P-C).", "r²SCAN relaxation of a reaction's end in our DFT code, 6 runs (237 atoms): 111 to 282 s each on 16 vCPUs (AMD EPYC, Intel Xeon, Intel Xeon 6975P-C).", "r²SCAN elastic band in our DFT code (237 atoms): 1,041 s on 16 vCPUs (Intel Xeon).", "HSE06 relaxation in our DFT code (237 atoms): 712 s on 16 vCPUs (AMD EPYC).", "HSE06 single point with a search for lower states in our DFT code, 4 runs (237 atoms): 1,194 to 2,011 s each on 32 vCPUs (AMD EPYC, Intel Xeon).", "HSE06 relaxation of a reaction's end in our DFT code, 2 runs (237 atoms): 862 to 1,726 s each on 16 vCPUs (Intel Xeon).", "HSE06 elastic band in our DFT code (237 atoms): 2,904 s on 32 vCPUs (AMD EPYC).", "HISS single point with a search for lower states in our DFT code, 4 runs (237 atoms): 1,299 to 1,803 s each on 32 vCPUs (AMD EPYC).", "RPBE single point with a search for lower states in our DFT code, 4 runs (237 atoms): 142 to 267 s each on 16 vCPUs (AMD EPYC, Intel Xeon, Intel Xeon 6975P-C).", "r²SCAN displacements of hydrogen in our DFT code, 3 runs (237 atoms): 438 to 816 s each on 16 vCPUs (Intel Xeon)."]}